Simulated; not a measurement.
{"formula": "Sr4GeN4", "space_group": "C2/c", "property": "spin–orbit splittings at the band edges", "method": {"name": "r²SCAN with spin–orbit coupling", "program": "dft", "known_error": "In our tests on 11 semiconductors with no atom heavier than tellurium, r²SCAN's split-off energies were typically 5% under the measured ones (in Carrier and Wei, arXiv:cond-mat/0403409), while its gaps are usually too narrow, and its spin splittings have had only one test against measurement (Sakano et al., arXiv:1205.3005)."}, "notes": ["The bands, and so the gap, were made self-consistent with spin–orbit coupling, with no atom moved.", "The crystal has an inversion, which with time reversal keeps every level twofold, so no band's spins are split.", "Coordinates of k are in the reciprocal axes of the conventional cell.", "The remaining notes are on the crystal's structure and ground state.", "The gap in r²SCAN is typically 20 to 30% too narrow, by our tests."], "values": {"r²SCAN_gap_without_the_coupling_eV": 1.41, "r²SCAN_gap_with_the_coupling_eV": 1.41, "valence_top_at": "near k = (0.48, 0.1, −0.52)", "conduction_bottom_at": "Γ", "valence_spin_splitting_meV": 0, "valence_spin_splitting_coefficient_α_eV_Å": 0, "conduction_spin_splitting_meV": 0, "conduction_spin_splitting_coefficient_α_eV_Å": 0}, "structure": {"cell": {"a": 6.715, "b": 11.905, "c": 8.501, "beta": 105.75}, "sites": [["Sr", "8f", 0.1488, 0.1128, 0.4424], ["Sr", "8f", 0.2348, 0.3538, 0.1332], ["Ge", "4e", 0, 0.6247, 0.25], ["N", "8f", 0.0474, 0.27, 0.5921], ["N", "8f", 0.2461, 0.4602, 0.8397]], "relaxed_in": "r²SCAN", "starting_structure": "a calculated one from the Materials Project"}, "ground_state": {"method": "r²SCAN", "program": "dft", "energy_above_hull_meV_per_atom": 24, "magnetic_order": "none"}, "notes_on_the_results": {"notes": ["Without the coupling, neither edge is a threefold level that lies clear of the other bands, so no split-off energy is given.", "The remaining notes are on the crystal's structure and ground state.", "The crystal lies 24 meV per atom above another structure of this formula, one from OQMD in space group P2_1/c."]}, "run_times": {"this_property": ["r²SCAN+SOC single point with band energies (18 atoms, 30 k-points, with a search for the band edges over many further k-points): 20 s on 16 vCPUs (AMD EPYC)."]}}